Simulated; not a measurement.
{"formula": "Sr3Pd2In9", "space_group": "Immm", "property": "orbital make-up of the electronic states", "method": {"name": "r²SCAN, with Löwdin's projections of the states", "program": "our DFT code", "known_error": "In our tests on 61 crystals, our DFT code and VASP agreed within 0.05 eV on a centre and 1 point on a share nine times in ten, but another choice of orbitals often changes a share by 10 to 60% of itself, and typically moves a centre by 0.1 eV, or by 0.3 for an early metal's d and 0.7 for a metal's p."}, "notes": ["Our DFT code projects the states on free atoms' orbitals, made orthogonal by Löwdin's method, and our own script averages over energy, so counts and shares are approximate.", "A shell's centre is the mean energy of the middle 80% of its filled states, over all its element's atoms, and its marks are the means around their 10% and 90% points. Its count includes its share of the bonds, so a formally empty shell has one too.", "Energies are from the Fermi level, and states are counted down to −12 eV, or −17 for In 5s and In 5p. A shell may have gaps between its marks, so its centre is a mean and needn't be a level. Weight in a distant band can pull a mark far out, and the centre too.", "Densities of states are of both spins, and are converged to about 5%, except beside narrow peaks and in dips. Those at the Fermi level are averaged over about 0.1 eV, so beside a steep edge they take in its tail.", "The rest of the states lies in shells that aren't named, such as most elements' outer s, or in no orbital, as between the atoms. Most metals' empty p shells aren't projected on, so their neighbours' counts and shares take in part of that weight.", "The empty d shell of Sr is projected on for the shares, and not for the counts.", "The d shell of Sr is wide enough to take in part of the neighbours' states, so its weight at the Fermi level can be too high.", "These states are calculated without spin–orbit coupling, which would split In 5p."], "structure": {"cell": {"a": 4.749, "b": 11.008, "c": 13.665}, "sites": [["Sr", "2a", 0, 0, 0], ["Sr", "4i", 0, 0, 0.3114], ["Pd", "4h", 0, 0.2054, 0.5], ["In", "2d", 0.5, 0, 0.5], ["In", "8l", 0, 0.2824, 0.1266], ["In", "8l", 0, 0.3649, 0.3407]], "relaxed_in": "r²SCAN", "starting_structure": "a calculated one from the Alexandria database"}, "values": {"filled_shells": {"Pd 4d": {"electrons_per_atom": 9.4, "centre_eV": -2.81, "lower_mark_eV": -3.9, "upper_mark_eV": -1.7}, "In 5s": {"electrons_per_atom": 1.1, "centre_eV": -5.77, "lower_mark_eV": -8.2, "upper_mark_eV": -1.9}, "In 5p": {"electrons_per_atom": 2.3, "centre_eV": -2.65, "lower_mark_eV": -6.6, "upper_mark_eV": -0.5}}, "states_at_the_fermi_level_per_eV_per_atom": 0.35, "mean_states_per_eV_per_atom_in_ranges_from_the_fermi_level": {"−1.5 to 0 eV": 0.49, "−0.3 to 0 eV": 0.36, "0 to 0.3 eV": 0.3, "0 to 1.5 eV": 0.33}, "shares_at_the_fermi_level_percent": {"In 5p": 58, "Sr 4d": 22, "Pd 4d": 9, "In 5s": 7, "the rest": 4}, "states_at_the_fermi_level_per_eV_per_atom_of_its_element": {"Sr 4d": 0.36, "Pd 4d": 0.22, "In 5s": 0.036, "In 5p": 0.32}}, "ground_state": {"method": "r²SCAN", "program": "our DFT code", "energy_above_hull_meV_per_atom": 46, "magnetic_order": "none"}, "notes_on_the_results": {"notes": ["Within 1.5 eV of the Fermi level the density of states, per eV and atom and averaged over about 0.1 eV, is highest (0.61) at the lower end of that range. Within 1.5 eV of the Fermi level it is lowest (0.29) at +0.20 eV."]}, "run_times": {"this_property": ["Our DFT code, r²SCAN single point with density of states, 2 runs (14 atoms, 8×8×8 k-mesh, 15×15×15 k-mesh for the density of states): 4.0 to 5.1 min each on 16 vCPUs (Intel Xeon).", "Of these, the runs added for the analysis of the shells (methods run: r²SCAN) used 82 vCPU-minutes.", "Of these, the runs added for the analysis of the Fermi level (methods run: r²SCAN) used 64 vCPU-minutes.", "A calculation may also rest on runs that weren't added for it."]}}